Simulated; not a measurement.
{"formula": "CaCu2Sn", "space_group": "P6_3/mmc", "property": "electric field gradients and quadrupole couplings", "method": {"name": "r²SCAN", "program": "dft", "known_error": "In our tests on 74 crystals, 83 quadrupole couplings of various elements lay typically 10% from the measured ones, and within 25% four times in five, though small ones can be far off."}, "notes": ["The gradients are for atoms at rest. Vzz is the tensor's principal value of largest size. A coupling is the size of eQVzz/h, for the isotope's tabulated quadrupole moment Q (Stone, IAEA, INDC(NDS)-0833, 2021).", "Spin–orbit coupling is left out, which can move the gradients at and beside Sn. In our tests it moved some heavy elements' by next to nothing, and Bi's in Bi₂Se₃ by over half."], "caution": "Some of these results are doubtful; see the notes after them.", "structure": {"cell": {"a": 4.389, "c": 9.884}, "sites": [["Ca", "2c", "1/3", "2/3", 0.25], ["Cu", "4f", "1/3", "2/3", 0.5528], ["Sn", "2a", 0, 0, 0]], "relaxed_in": "r²SCAN", "starting_structure": "a guess, made by putting other elements into a known structure and scaling its cell"}, "values": {"sites": {"Ca": {"Vzz_1e21_V_per_m2": -1.61, "asymmetry": 0.0, "isotope": "43Ca", "quadrupole_coupling_size_MHz": 1.59, "highest_NQR_line_MHz": 0.34}, "Cu": {"Vzz_1e21_V_per_m2": 3.99, "asymmetry": 0.0, "Vzz_axis": "along c", "isotope": "63Cu", "quadrupole_coupling_size_MHz": 21.2, "highest_NQR_line_MHz": 10.6}, "Sn": {"Vzz_1e21_V_per_m2": 6.61, "asymmetry": 0.0}}}, "ground_state": {"method": "r²SCAN", "program": "dft", "energy_above_hull_meV_per_atom": 112, "magnetic_order": "none"}, "notes_on_the_results": {"notes": ["By Löwdin's projections, Cu's d orbitals hold 9.78 electrons, and dxy + dx²−y² − (dxz + dyz)/2 − dz² is −0.05, with z along the axis of Vzz. These counts move charge from anions to cations, so they compare only between sites with like neighbours, and to about 0.03 electron. A positive imbalance makes Vzz more positive, but uneven p orbitals, which aren't counted, often outweigh it.", "At Ca and Sn, a coarser mesh of k-points may change the gradient by up to a quarter, or by 0.04 × 10²¹ V/m² where it is small."]}, "run_times": {"this_property": ["r²SCAN single point with electric field gradients (8 atoms, 3,249 k-points): 12 s on 16 vCPUs (AMD EPYC).", "r²SCAN single point with electric field gradients (8 atoms, 1,575 k-points): 16 s on 4 vCPUs (AMD EPYC).", "r²SCAN single point (8 atoms, 605 k-points): 11 s on 4 vCPUs (AMD EPYC).", "Together these used 5.0 vCPU-minutes."]}}